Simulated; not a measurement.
{"series": "A free film of tetragonal (P4₂/nmc) ZrO2 with (112) faces, 8 layers of cations thick, at its crystal's own lattice, with n × (O replaced by 2 F) on each face of the cell", "what_changes": "the number n", "about": "These values are gathered from the members' own records, and the series may have further members that aren't given here. A pair of members is compared in the methods that have both. The methods disagree on it if two put it in opposite orders, each by more than any stated margin, and it's otherwise too close to tell if one is within that margin. Signs are counted likewise. A percentage is null where the mean size is within the margin. Agreement between methods doesn't show that they're right.", "quantities": [{"quantity": "the mean surface energy of its two faces, against free HF and H2O at 0 K, in J/m²", "methods_and_checks": ["Single points, in VASP unless another code is named, on r²SCAN+rVV10 structures that the learned potential PET-MAD searched, at 0 K with static nuclei. One-shot HSE06 is HSE06's energy and levels on r²SCAN+rVV10's orbitals, without self-consistency. It hasn't been checked against measurements. A search with twice the effort, from another seed, found a lower form, by over 0.02 J/m², in 3 of 34 films with an ending or moved ions that keep their phase. The largest gain was 0.09 J/m², or 8% of their mean surface energy. The records give the forms so found, but a film with no such start may have missed as much."], "members": [{"member": "n = 1", "note": "A film that we count as having left this phase is 0.12 J/m² lower in r²SCAN+rVV10. Any faces with which it leaves its phase are passed over, so its faces needn't be those that it has at other thicknesses. The bare film that its change counts from is only metastable, 0.11 J/m² over one that has left the phase, in r²SCAN+rVV10.", "r²SCAN+rVV10": 0.537, "r²SCAN": 0.307, "PBEsol": 0.309, "LDA": 0.485, "one-shot HSE06": 0.223, "HSE06": 0.223}, {"member": "n = 2", "note": "A film that we count as having left this phase is 0.02 J/m² lower in r²SCAN+rVV10. The bare film that its change counts from is only metastable, 0.11 J/m² over one that has left the phase, in r²SCAN+rVV10.", "r²SCAN+rVV10": -0.455, "r²SCAN": -0.656, "PBEsol": -0.537, "LDA": -0.474, "one-shot HSE06": -0.655}, {"member": "n = 3", "note": "It was cut through a plane of cations, which left at least one face grooved or stepped, with its outer plane only partly filled. Its layers here are equal groups of cations in order of their heights as cut, and one may span two planes. It lies on another cut of the crystal than the one that breaks the fewest bonds, on which it ended higher or left its phase. Like films may lie on either cut, and a difference between them can be mainly due to that. The bare film that its change counts from lies on another cut of the crystal, so that change includes rearranging the film from one cut to the other. The bare film that its change counts from is only metastable, 0.11 J/m² over one that has left the phase, in r²SCAN+rVV10.", "r²SCAN+rVV10": -1.131, "r²SCAN": -1.291, "PBEsol": -1.087, "LDA": -1.201, "one-shot HSE06": -1.169}], "agreement": {"margin": 0.02, "all methods": {"on_each_member's_sign": {"agree": 3, "disagree": 0}, "on_each_pair's_order": {"agree": 3, "disagree": 0}}, "r²SCAN against r²SCAN+rVV10": {"on_each_member's_sign": {"agree": 3, "disagree": 0}, "on_each_pair's_order": {"agree": 3, "disagree": 0}, "mean_difference": -0.197, "mean_absolute_difference_as_percent_of_the_mean_size": 27.8, "mean_absolute_difference_in_changes_between_members_as_percent_of_their_mean_size": 4.2}, "PBEsol against r²SCAN+rVV10": {"on_each_member's_sign": {"agree": 3, "disagree": 0}, "on_each_pair's_order": {"agree": 3, "disagree": 0}, "mean_difference": -0.0887, "mean_absolute_difference_as_percent_of_the_mean_size": 16.7, "mean_absolute_difference_in_changes_between_members_as_percent_of_their_mean_size": 16.3}, "LDA against r²SCAN+rVV10": {"on_each_member's_sign": {"agree": 3, "disagree": 0}, "on_each_pair's_order": {"agree": 3, "disagree": 0}, "mean_difference": -0.047, "mean_absolute_difference_as_percent_of_the_mean_size": 6.6, "mean_absolute_difference_in_changes_between_members_as_percent_of_their_mean_size": 3.1}, "one-shot HSE06 against r²SCAN+rVV10": {"on_each_member's_sign": {"agree": 3, "disagree": 0}, "on_each_pair's_order": {"agree": 3, "disagree": 0}, "mean_difference": -0.184, "mean_absolute_difference_as_percent_of_the_mean_size": 26.0, "mean_absolute_difference_in_changes_between_members_as_percent_of_their_mean_size": 16.5}}}, {"quantity": "the film's energy over the compound's usual crystal, against free HF and H2O at 0 K, in meV per cation", "methods_and_checks": ["Single points, in VASP unless another code is named, on r²SCAN+rVV10 structures that the learned potential PET-MAD searched, at 0 K with static nuclei. One-shot HSE06 is HSE06's energy and levels on r²SCAN+rVV10's orbitals, without self-consistency. It hasn't been checked against measurements. A search with twice the effort, from another seed, found a lower form, by over 0.02 J/m², in 3 of 34 films with an ending or moved ions that keep their phase. The largest gain was 0.09 J/m², or 8% of their mean surface energy. The records give the forms so found, but a film with no such start may have missed as much."], "members": [{"member": "n = 1", "note": "A film that we count as having left this phase is 0.12 J/m² lower in r²SCAN+rVV10. Any faces with which it leaves its phase are passed over, so its faces needn't be those that it has at other thicknesses. The bare film that its change counts from is only metastable, 0.11 J/m² over one that has left the phase, in r²SCAN+rVV10.", "r²SCAN+rVV10": 215.8, "r²SCAN": 168.3, "PBEsol": 167.8, "LDA": 194.6, "one-shot HSE06": 161.0, "HSE06": 159.7}, {"member": "n = 2", "note": "A film that we count as having left this phase is 0.02 J/m² lower in r²SCAN+rVV10. The bare film that its change counts from is only metastable, 0.11 J/m² over one that has left the phase, in r²SCAN+rVV10.", "r²SCAN+rVV10": -70.5, "r²SCAN": -109.6, "PBEsol": -76.3, "LDA": -82.1, "one-shot HSE06": -92.4}, {"member": "n = 3", "note": "It was cut through a plane of cations, which left at least one face grooved or stepped, with its outer plane only partly filled. Its layers here are equal groups of cations in order of their heights as cut, and one may span two planes. It lies on another cut of the crystal than the one that breaks the fewest bonds, on which it ended higher or left its phase. Like films may lie on either cut, and a difference between them can be mainly due to that. The bare film that its change counts from lies on another cut of the crystal, so that change includes rearranging the film from one cut to the other. The bare film that its change counts from is only metastable, 0.11 J/m² over one that has left the phase, in r²SCAN+rVV10.", "r²SCAN+rVV10": -265.6, "r²SCAN": -292.8, "PBEsol": -235.0, "LDA": -291.8, "one-shot HSE06": -240.8}], "agreement": {"margin": 3.0, "all methods": {"on_each_member's_sign": {"agree": 3, "disagree": 0}, "on_each_pair's_order": {"agree": 3, "disagree": 0}}, "r²SCAN against r²SCAN+rVV10": {"on_each_member's_sign": {"agree": 3, "disagree": 0}, "on_each_pair's_order": {"agree": 3, "disagree": 0}, "mean_difference": -37.9, "mean_absolute_difference_as_percent_of_the_mean_size": 20.6, "mean_absolute_difference_in_changes_between_members_as_percent_of_their_mean_size": 4.2}, "PBEsol against r²SCAN+rVV10": {"on_each_member's_sign": {"agree": 3, "disagree": 0}, "on_each_pair's_order": {"agree": 3, "disagree": 0}, "mean_difference": -7.73, "mean_absolute_difference_as_percent_of_the_mean_size": 15.3, "mean_absolute_difference_in_changes_between_members_as_percent_of_their_mean_size": 16.3}, "LDA against r²SCAN+rVV10": {"on_each_member's_sign": {"agree": 3, "disagree": 0}, "on_each_pair's_order": {"agree": 3, "disagree": 0}, "mean_difference": -19.7, "mean_absolute_difference_as_percent_of_the_mean_size": 10.7, "mean_absolute_difference_in_changes_between_members_as_percent_of_their_mean_size": 3.0}, "one-shot HSE06 against r²SCAN+rVV10": {"on_each_member's_sign": {"agree": 3, "disagree": 0}, "on_each_pair's_order": {"agree": 3, "disagree": 0}, "mean_difference": -17.3, "mean_absolute_difference_as_percent_of_the_mean_size": 18.4, "mean_absolute_difference_in_changes_between_members_as_percent_of_their_mean_size": 16.5}}}, {"quantity": "the film's gap, in eV", "methods_and_checks": ["Single points, in VASP unless another code is named, on r²SCAN+rVV10 structures that the learned potential PET-MAD searched, at 0 K with static nuclei. One-shot HSE06 is HSE06's energy and levels on r²SCAN+rVV10's orbitals, without self-consistency. The crystals' ionisation energies in HSE06, one-shot or self-consistent, against 9 from photoemission on oxides and GaN: 7% off on average (our mark is 10%), and 3 are too large in size; the changes between them are 71% off (mark 50%), and 24 of 27 go the right way. This missed our marks. A search with twice the effort, from another seed, found a lower form, by over 0.02 J/m², in 3 of 34 films with an ending or moved ions that keep their phase. The largest gain was 0.09 J/m², or 8% of their mean surface energy. The records give the forms so found, but a film with no such start may have missed as much. One-shot gaps are wider than self-consistent ones by 10% in TiO2, 32% in CeO2, and within 5% of them in our other compounds that had both."], "members": [{"member": "n = 1", "note": "A film that we count as having left this phase is 0.12 J/m² lower in r²SCAN+rVV10. Any faces with which it leaves its phase are passed over, so its faces needn't be those that it has at other thicknesses. The bare film that its change counts from is only metastable, 0.11 J/m² over one that has left the phase, in r²SCAN+rVV10.", "r²SCAN+rVV10": 4.43, "one-shot HSE06": 5.68, "HSE06": 5.56}, {"member": "n = 2", "note": "A film that we count as having left this phase is 0.02 J/m² lower in r²SCAN+rVV10. The bare film that its change counts from is only metastable, 0.11 J/m² over one that has left the phase, in r²SCAN+rVV10.", "r²SCAN+rVV10": 4.8, "one-shot HSE06": 6.03}, {"member": "n = 3", "note": "It was cut through a plane of cations, which left at least one face grooved or stepped, with its outer plane only partly filled. Its layers here are equal groups of cations in order of their heights as cut, and one may span two planes. It lies on another cut of the crystal than the one that breaks the fewest bonds, on which it ended higher or left its phase. Like films may lie on either cut, and a difference between them can be mainly due to that. The bare film that its change counts from lies on another cut of the crystal, so that change includes rearranging the film from one cut to the other. The bare film that its change counts from is only metastable, 0.11 J/m² over one that has left the phase, in r²SCAN+rVV10.", "r²SCAN+rVV10": 4.78, "one-shot HSE06": 6.01}], "agreement": {"margin": 0.05, "all methods": {"on_each_member's_sign": {"agree": 3, "disagree": 0}, "on_each_pair's_order": {"agree": 2, "disagree": 0, "too_close_to_tell": 1}}, "one-shot HSE06 against r²SCAN+rVV10": {"on_each_member's_sign": {"agree": 3, "disagree": 0}, "on_each_pair's_order": {"agree": 2, "disagree": 0, "too_close_to_tell": 1}, "mean_difference": 1.24, "mean_absolute_difference_as_percent_of_the_mean_size": 26.5, "mean_absolute_difference_in_changes_between_members_as_percent_of_their_mean_size": 5.4}}}, {"quantity": "the crystal's ionisation energy through the film's faces, as their mean, in eV", "methods_and_checks": ["Single points, in VASP unless another code is named, on r²SCAN+rVV10 structures that the learned potential PET-MAD searched, at 0 K with static nuclei. One-shot HSE06 is HSE06's energy and levels on r²SCAN+rVV10's orbitals, without self-consistency. The crystals' ionisation energies in HSE06, one-shot or self-consistent, against 9 from photoemission on oxides and GaN: 7% off on average (our mark is 10%), and 3 are too large in size; the changes between them are 71% off (mark 50%), and 24 of 27 go the right way. This missed our marks. A search with twice the effort, from another seed, found a lower form, by over 0.02 J/m², in 3 of 34 films with an ending or moved ions that keep their phase. The largest gain was 0.09 J/m², or 8% of their mean surface energy. The records give the forms so found, but a film with no such start may have missed as much. One-shot gaps are wider than self-consistent ones by 10% in TiO2, 32% in CeO2, and within 5% of them in our other compounds that had both."], "members": [{"member": "n = 1", "note": "A film that we count as having left this phase is 0.12 J/m² lower in r²SCAN+rVV10. Any faces with which it leaves its phase are passed over, so its faces needn't be those that it has at other thicknesses. The bare film that its change counts from is only metastable, 0.11 J/m² over one that has left the phase, in r²SCAN+rVV10.", "r²SCAN+rVV10": 8.8, "one-shot HSE06": 9.52, "HSE06": 9.6}, {"member": "n = 2", "note": "A film that we count as having left this phase is 0.02 J/m² lower in r²SCAN+rVV10. The bare film that its change counts from is only metastable, 0.11 J/m² over one that has left the phase, in r²SCAN+rVV10.", "r²SCAN+rVV10": 9.45, "one-shot HSE06": 10.17}, {"member": "n = 3", "note": "It was cut through a plane of cations, which left at least one face grooved or stepped, with its outer plane only partly filled. Its layers here are equal groups of cations in order of their heights as cut, and one may span two planes. It lies on another cut of the crystal than the one that breaks the fewest bonds, on which it ended higher or left its phase. Like films may lie on either cut, and a difference between them can be mainly due to that. The bare film that its change counts from lies on another cut of the crystal, so that change includes rearranging the film from one cut to the other. The bare film that its change counts from is only metastable, 0.11 J/m² over one that has left the phase, in r²SCAN+rVV10.", "r²SCAN+rVV10": 9.53, "one-shot HSE06": 10.25}], "agreement": {"margin": 0.05, "all methods": {"on_each_member's_sign": {"agree": 3, "disagree": 0}, "on_each_pair's_order": {"agree": 3, "disagree": 0}}, "one-shot HSE06 against r²SCAN+rVV10": {"on_each_member's_sign": {"agree": 3, "disagree": 0}, "on_each_pair's_order": {"agree": 3, "disagree": 0}, "mean_difference": 0.72, "mean_absolute_difference_as_percent_of_the_mean_size": 7.8, "mean_absolute_difference_in_changes_between_members_as_percent_of_their_mean_size": 0.0}}}, {"quantity": "the energy of the change from the bare film, against free HF and H2O at 0 K, in eV for each (O replaced by 2 F)", "methods_and_checks": ["Single points, in VASP unless another code is named, on r²SCAN+rVV10 structures that the learned potential PET-MAD searched, at 0 K with static nuclei. One-shot HSE06 is HSE06's energy and levels on r²SCAN+rVV10's orbitals, without self-consistency. It hasn't been checked against measurements. A search with twice the effort, from another seed, found a lower form, by over 0.02 J/m², in 3 of 34 films with an ending or moved ions that keep their phase. The largest gain was 0.09 J/m², or 8% of their mean surface energy. The records give the forms so found, but a film with no such start may have missed as much."], "members": [{"member": "n = 1", "note": "A film that we count as having left this phase is 0.12 J/m² lower in r²SCAN+rVV10. Any faces with which it leaves its phase are passed over, so its faces needn't be those that it has at other thicknesses. The bare film that its change counts from is only metastable, 0.11 J/m² over one that has left the phase, in r²SCAN+rVV10.", "r²SCAN+rVV10": -3.167, "r²SCAN": -3.114, "PBEsol": -2.899, "LDA": -3.12, "one-shot HSE06": -3.023, "HSE06": -3.028}, {"member": "n = 2", "note": "A film that we count as having left this phase is 0.02 J/m² lower in r²SCAN+rVV10. The bare film that its change counts from is only metastable, 0.11 J/m² over one that has left the phase, in r²SCAN+rVV10.", "r²SCAN+rVV10": -2.729, "r²SCAN": -2.669, "PBEsol": -2.426, "LDA": -2.667, "one-shot HSE06": -2.525}, {"member": "n = 3", "note": "It was cut through a plane of cations, which left at least one face grooved or stepped, with its outer plane only partly filled. Its layers here are equal groups of cations in order of their heights as cut, and one may span two planes. It lies on another cut of the crystal than the one that breaks the fewest bonds, on which it ended higher or left its phase. Like films may lie on either cut, and a difference between them can be mainly due to that. The bare film that its change counts from lies on another cut of the crystal, so that change includes rearranging the film from one cut to the other. The bare film that its change counts from is only metastable, 0.11 J/m² over one that has left the phase, in r²SCAN+rVV10.", "r²SCAN+rVV10": -2.339, "r²SCAN": -2.268, "PBEsol": -2.041, "LDA": -2.337, "one-shot HSE06": -2.079}], "agreement": {"margin": 0.03, "all methods": {"on_each_member's_sign": {"agree": 3, "disagree": 0}, "on_each_pair's_order": {"agree": 3, "disagree": 0}}, "r²SCAN against r²SCAN+rVV10": {"on_each_member's_sign": {"agree": 3, "disagree": 0}, "on_each_pair's_order": {"agree": 3, "disagree": 0}, "mean_difference": 0.0613, "mean_absolute_difference_as_percent_of_the_mean_size": 2.2, "mean_absolute_difference_in_changes_between_members_as_percent_of_their_mean_size": 2.2}, "PBEsol against r²SCAN+rVV10": {"on_each_member's_sign": {"agree": 3, "disagree": 0}, "on_each_pair's_order": {"agree": 3, "disagree": 0}, "mean_difference": 0.29, "mean_absolute_difference_as_percent_of_the_mean_size": 10.6, "mean_absolute_difference_in_changes_between_members_as_percent_of_their_mean_size": 4.2}, "LDA against r²SCAN+rVV10": {"on_each_member's_sign": {"agree": 3, "disagree": 0}, "on_each_pair's_order": {"agree": 3, "disagree": 0}, "mean_difference": 0.037, "mean_absolute_difference_as_percent_of_the_mean_size": 1.3, "mean_absolute_difference_in_changes_between_members_as_percent_of_their_mean_size": 7.2}, "one-shot HSE06 against r²SCAN+rVV10": {"on_each_member's_sign": {"agree": 3, "disagree": 0}, "on_each_pair's_order": {"agree": 3, "disagree": 0}, "mean_difference": 0.203, "mean_absolute_difference_as_percent_of_the_mean_size": 7.4, "mean_absolute_difference_in_changes_between_members_as_percent_of_their_mean_size": 14.0}}}, {"quantity": "the mean surface stress, in N/m", "methods_and_checks": ["Single points, in VASP unless another code is named, on r²SCAN+rVV10 structures that the learned potential PET-MAD searched, at 0 K with static nuclei. One-shot HSE06 is HSE06's energy and levels on r²SCAN+rVV10's orbitals, without self-consistency. It hasn't been checked against measurements. A search with twice the effort, from another seed, found a lower form, by over 0.02 J/m², in 3 of 34 films with an ending or moved ions that keep their phase. The largest gain was 0.09 J/m², or 8% of their mean surface energy. The records give the forms so found, but a film with no such start may have missed as much."], "members": [{"member": "n = 1", "note": "A film that we count as having left this phase is 0.12 J/m² lower in r²SCAN+rVV10. Any faces with which it leaves its phase are passed over, so its faces needn't be those that it has at other thicknesses. The bare film that its change counts from is only metastable, 0.11 J/m² over one that has left the phase, in r²SCAN+rVV10.", "r²SCAN+rVV10": 0.93}, {"member": "n = 2", "note": "A film that we count as having left this phase is 0.02 J/m² lower in r²SCAN+rVV10. The bare film that its change counts from is only metastable, 0.11 J/m² over one that has left the phase, in r²SCAN+rVV10.", "r²SCAN+rVV10": -0.76}, {"member": "n = 3", "note": "It was cut through a plane of cations, which left at least one face grooved or stepped, with its outer plane only partly filled. Its layers here are equal groups of cations in order of their heights as cut, and one may span two planes. It lies on another cut of the crystal than the one that breaks the fewest bonds, on which it ended higher or left its phase. Like films may lie on either cut, and a difference between them can be mainly due to that. The bare film that its change counts from lies on another cut of the crystal, so that change includes rearranging the film from one cut to the other. The bare film that its change counts from is only metastable, 0.11 J/m² over one that has left the phase, in r²SCAN+rVV10.", "r²SCAN+rVV10": 0.13}]}]}